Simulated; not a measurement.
{"formula": "MgSbS2Cl", "space_group": "C2/m", "property": "spin–orbit splittings at the band edges", "method": {"name": "r²SCAN with spin–orbit coupling", "program": "dft", "known_error": "In our tests on 11 semiconductors with no atom heavier than tellurium, r²SCAN's split-off energies were typically 5% under the measured ones (in Carrier and Wei, arXiv:cond-mat/0403409), while its gaps are usually too narrow, and its spin splittings have had only one test against measurement (Sakano et al., arXiv:1205.3005)."}, "notes": ["The bands, and so the gap, were made self-consistent with spin–orbit coupling, with no atom moved.", "The crystal has an inversion, which with time reversal keeps every level twofold, so no band's spins are split.", "Coordinates of k are in the reciprocal axes of the conventional cell.", "The remaining notes are on the crystal's structure and ground state.", "The gap in r²SCAN+rVV10 is typically 20 to 30% too narrow, by our tests."], "caution": "The crystal's structure or ground state is in some doubt; see the notes after the results.", "values": {"r²SCAN_gap_without_the_coupling_eV": 2.32, "r²SCAN_gap_with_the_coupling_eV": 2.27, "valence_top_at": "zone-boundary point k = (0, 0, 0.5)", "conduction_bottom_at": "zone-boundary point k = (1, 0, 0)", "valence_spin_splitting_meV": 0, "valence_spin_splitting_coefficient_α_eV_Å": 0, "conduction_spin_splitting_meV": 0, "conduction_spin_splitting_coefficient_α_eV_Å": 0}, "structure": {"cell": {"a": 12.424, "b": 3.771, "c": 9.511, "beta": 89.71}, "sites": [["Mg", "2a", 0, 0, 0], ["Mg", "2c", 0, 0, 0.5], ["Sb", "4i", 0.2878, 0, 0.1959], ["S", "4i", 0.0756, 0, 0.7536], ["S", "4i", 0.3607, 0, 0.952], ["Cl", "4i", 0.3746, 0, 0.565]], "relaxed_in": "r²SCAN+rVV10", "starting_structure": "a calculated one, made by putting other elements into a structure from the Materials Project or the Crystallography Open Database and relaxing it with the learned potential PET-OMat"}, "ground_state": {"method": "r²SCAN+rVV10", "program": "dft", "energy_above_hull_meV_per_atom": 7, "magnetic_order": "none"}, "notes_on_the_results": {"notes": ["Without the coupling, neither edge is a threefold level that lies clear of the other bands, so no split-off energy is given.", "The remaining notes are on the crystal's structure and ground state.", "The crystal lies 7 meV per atom above another structure of this formula, one built by analogy with a form of CdSbS₂Cl, in space group Pnma."]}, "run_times": {"this_property": ["r²SCAN single point, 2 runs (10 atoms): 8 s (40 k-points) and 15 s (160 k-points) on 4 vCPUs (Intel Xeon).", "r²SCAN single point with band energies (10 atoms, 40 k-points, bands at 105 k-points): 9 s on 16 vCPUs (Intel Xeon).", "r²SCAN single point with band energies (10 atoms, 40 k-points, bands at 23 k-points): 17 s on 4 vCPUs (Intel Xeon).", "r²SCAN+SOC single point with band energies (10 atoms, 40 k-points, with a search for the band edges over many further k-points): 11 s on 16 vCPUs (AMD EPYC).", "Together these used 8.0 vCPU-minutes."]}}